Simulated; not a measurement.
{"formula": "Hg2CdS3", "space_group": "Cmc2_1", "property": "Seebeck coefficient against doping and temperature", "of": {"carriers": "electrons"}, "method": {"name": "Boltzmann equation at a constant relaxation time, on HSE06's bands with spin–orbit coupling, as our own script fitted them to its levels and r²SCAN's", "program": "The DFT code and BoltzTraP2 26.3.1", "known_error": "In our tests on 16 doped crystals with gaps under 1 eV in r²SCAN, it missed 66 measured coefficients by 20 μV/K in the median, and nine in ten by under 70."}, "notes": ["BoltzTraP2 interpolated the bands from 140 k-points that symmetry leaves distinct, and misses further points near the edges by about 2 meV.", "Each mass is that of one parabolic band with as many electrons and the same conductivity or Seebeck coefficient.", "The values without an axis are for grains of all orientations side by side.", "While one sign of carrier conducts, the coefficient depends on how the relaxation time changes with energy, and not on its length. The second set of values has scattering in proportion to the density of states, which in doped crystals missed measurements by more, nearly always falling short, and sometimes had the wrong sign.", "The highest power factor is sought among the dopings of 10¹⁷ to 10²¹ per cm³ that give the coefficient the carriers' own sign, and leave the Fermi level within 0.5 eV of the gap.", "Doping only moves the Fermi level in the static crystal's bands, which is crude at 10²¹ per cm³. Phonon drag and polarons are left out, and whether the crystal can be so doped or so heated isn't calculated."], "caution": "Some of these results are doubtful; see the notes after them.", "values": {"net_doping_per_cm3": [1e+18, 1e+19, 1e+20, 1e+21], "seebeck_coefficient_microvolt_per_K": {"300 K": [-208, -69, null, null], "600 K": [-298, -129, null, null], "900 K": [-356, -176, null, null]}, "seebeck_coefficient_with_scattering_by_density_of_states_microvolt_per_K": {"300 K": [-158, -35, null, null], "600 K": [-239, -76, null, null], "900 K": [-291, -113, null, null]}, "seebeck_coefficient_by_axis_microvolt_per_K": {"a": {"300 K": [-207, -69, null, null], "600 K": [-298, -128, null, null], "900 K": [-355, -175, null, null]}, "b": {"300 K": [-208, -69, null, null], "600 K": [-298, -128, null, null], "900 K": [-355, -175, null, null]}, "c": {"300 K": [-208, -70, null, null], "600 K": [-300, -130, null, null], "900 K": [-357, -177, null, null]}}, "conductivity_over_relaxation_time_1e18_per_ohm_m_s": {"300 K": [0.25, 2.2, null, null], "600 K": [0.23, 2.1, null, null], "900 K": [0.21, 1.9, null, null]}, "conductivity_over_relaxation_time_by_axis_1e18_per_ohm_m_s": {"a": {"300 K": [0.25, 2.1, null, null], "600 K": [0.22, 2.0, null, null], "900 K": [0.2, 1.9, null, null]}, "b": {"300 K": [0.25, 2.1, null, null], "600 K": [0.22, 2.0, null, null], "900 K": [0.2, 1.9, null, null]}, "c": {"300 K": [0.26, 2.3, null, null], "600 K": [0.24, 2.1, null, null], "900 K": [0.22, 2.0, null, null]}}, "undoped_seebeck_coefficient_microvolt_per_K": {"600 K": -671, "900 K": -433}, "undoped_seebeck_coefficient_with_scattering_by_density_of_states_microvolt_per_K": {"600 K": -832, "900 K": -543}, "undoped_seebeck_coefficient_by_axis_microvolt_per_K": {"a": {"600 K": -658, "900 K": -426}, "b": {"600 K": -654, "900 K": -423}, "c": {"600 K": -701, "900 K": -449}}, "undoped_conductivity_over_relaxation_time_1e18_per_ohm_m_s": {"600 K": 0.00024, "900 K": 0.012}, "undoped_conductivity_over_relaxation_time_by_axis_1e18_per_ohm_m_s": {"a": {"600 K": 0.00023, "900 K": 0.012}, "b": {"600 K": 0.00024, "900 K": 0.012}, "c": {"600 K": 0.00024, "900 K": 0.012}}, "undoped_carriers_of_each_sign_per_cm3": {"600 K": 920000000000000.0, "900 K": 5e+16}, "fermi_level_above_the_conduction_band_bottom_eV": {"300 K": [0.02, 0.15, null, null], "600 K": [-0.04, 0.13, null, null], "900 K": [-0.12, 0.09, null, null]}, "conductivity_mass_in_electron_masses": {"300 K": [0.11, 0.13, null, null], "600 K": [0.12, 0.14, null, null], "900 K": [0.14, 0.15, null, null]}, "seebeck_mass_in_electron_masses": {"300 K": [0.1, 0.11, null, null], "600 K": [0.11, 0.11, null, null], "900 K": [0.11, 0.12, null, null]}, "highest_power_factor_over_relaxation_time_1e10_W_per_m_K2_s": {"300 K": 1.2, "600 K": 3.4, "900 K": 6.2}, "doping_at_that_power_factor_per_cm3": {"300 K": 3e+18, "600 K": 9e+18, "900 K": 2e+19}, "seebeck_coefficient_at_that_power_factor_microvolt_per_K": {"300 K": -132, "600 K": -133, "900 K": -132}, "gap_of_these_bands_eV": 1.02}, "structure": {"cell": {"a": 12.475, "b": 7.204, "c": 6.789}, "sites": [["Hg", "8b", 0.1667, 0.1674, 0], ["Cd", "4a", 0, 0.3338, 0.4987], ["S", "4a", 0, 0.3359, 0.1254], ["S", "8b", 0.1655, 0.1673, 0.6227]], "relaxed_in": "r²SCAN+rVV10", "starting_structure": "a calculated one from the Alexandria database"}, "ground_state": {"method": "r²SCAN+rVV10", "program": "dft", "energy_above_hull_meV_per_atom": 32, "magnetic_order": "none"}, "notes_on_the_results": {"notes": ["The bands are r²SCAN's, corrected by a fit to HSE06's own levels at 38 k-points. Near the edges the fit misses a point that is left out of it by about 4 meV, on average.", "The bands have a gap of 1.02 eV, against a gap of 0.42 eV in r²SCAN with spin–orbit coupling.", "Within 0.3 eV of their bottom, the conduction bands have minima at Γ (one valley).", "The undoped values hang on the gap, and the coefficient above all on the assumption that electrons and holes have the same relaxation time. At 600 and 900 K they hold only for a perfect crystal, since a real one's defects can outnumber so few carriers. At 600 K the coefficient can be tens of μV/K off, since the sums count no state over 18 kT from the Fermi level. At 300 K the gap is too wide for the sums to give them.", "A null Seebeck coefficient at one doping is where the Fermi level would lie over 0.5 eV beyond the gap, which wasn't calculated.", "The remaining notes are on the crystal's structure and ground state.", "In r²SCAN+rVV10, a gap as narrow as this crystal's is often half the real one, or less."]}, "run_times": {"this_property": ["r²SCAN single point, 2 runs (12 atoms): 14 s (36 k-points) and 30 s (120 k-points) on 4 vCPUs (AMD EPYC).", "r²SCAN single point with band energies (12 atoms, 96 k-points, bands at 92 k-points): 23 s on 16 vCPUs (AMD EPYC).", "r²SCAN single point with band energies (12 atoms, 96 k-points, bands at 4 k-points): 19 s on 4 vCPUs (AMD EPYC).", "r²SCAN+SOC single point with band energies, 7 runs (12 atoms, 72 k-points): from 17 s (bands at 4 k-points) to 44 s (bands at 62 k-points) on 16 vCPUs (AMD EPYC), summing to 3.2 min.", "Gaussian-process model of a hybrid's correction to the bands, 3 runs: 1 to 2 s each on 4 vCPUs (AMD EPYC), summing to 4 s.", "HSE06+SOC single point with band energies, 4 runs (12 atoms, 3×3×3 k-mesh, light settings): from 92 s to 1.9 min (both of those: bands at 6 k-points) on 32 vCPUs (AMD EPYC), summing to 6.6 min.", "BoltzTraP2, band interpolation and Boltzmann transport (12 atoms, 14 bands, 140 irreducible k-points): 8 s on 4 vCPUs (AMD EPYC).", "BoltzTraP2, band interpolation and search for valleys (12 atoms, 14 bands, 140 irreducible k-points): 7 s on 4 vCPUs (AMD EPYC).", "Together these used 4.6 vCPU-hours."]}}